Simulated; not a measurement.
{"formula": "TmNi4Au", "space_group": "F-43m", "property": "surface energy and work function", "of": {"face": "(1 1 1)", "terminations": ["Au, with Ni at 0.49 Å beneath it as cut", "3 Ni, with Tm at 1.49 Å beneath it as cut"]}, "method": {"name": "r²SCAN on a slab", "program": "our DFT code", "known_error": "In our r²SCAN tests on four faces of Fe and Ni, work functions were 0.25 to 1.0 eV too low, and Fe's mean surface energy matched measurement; other magnets' are untested."}, "notes": ["The slab was started in the crystal's magnetic order, and no other was tried at the face.", "The surface stress is rough: in our test on one face of a metal, it went from 0.8 to 1.9 N/m with the mesh and the thickness.", "The moments are sizes, for each element's outermost atoms, however deep those lie. Each is within a sphere whose radius is about 0.4 of its atom's shortest bond, so a change in that bond at the face changes the value by that alone.", "The cut breaks 29.4 Ni–Au (2.85 Å), 14.7 Ni–Ni (2.41 Å), 14.7 Tm–Ni (2.85 Å) and 4.9 Tm–Au (2.97 Å) bonds per nm², for the two new faces together.", "The slab's two sides differ, so its energy and stress are their means, and any pair of numbers is in the order of the terminations.", "The slab is bare and stoichiometric. A learned potential (PET-OMat) chose its cut and starting positions, from which r²SCAN relaxed it, with its middle held. A reconstruction may have been missed, and no other thickness was tried.", "The values leave out spin–orbit coupling.", "The remaining notes are on the crystal's structure and ground state.", "Tm is calculated as trivalent, with its 4f electrons held in the core, so their moment and levels are left out. Its PAW file is pslibrary's, regenerated with an added f projector that was set by agreement with VASP.", "The ground state's values with spin–orbit coupling are our DFT code's without it, plus the changes that VASP finds in r²SCAN, since our DFT code can't add it with our PAW files that hold 4f electrons in the core."], "caution": "The crystal's structure or ground state is in some doubt; see the notes after the results.", "structure": {"cell": {"a": 6.867}, "sites": [["Tm", "4a", 0, 0, 0], ["Ni", "16e", 0.6242, 0.6242, 0.6242], ["Au", "4c", 0.25, 0.25, 0.25]], "relaxed_in": "r²SCAN", "starting_structure": "a calculated one from the Materials Project", "slab": {"atoms": 18, "thickness_A": 11.9, "surface_cell": {"a": 4.86, "b": 4.86, "gamma": 120.0}}}, "values": {"mean_surface_energy_J_per_m2": 1.9, "work_function_eV": [4.88, 4.8], "mean_tensile_surface_stress_averaged_over_directions_N_per_m": 1.0, "outer_atoms_move_out_from_slab_middle_A": [{"Au": -0.17}, {"Ni": -0.07}], "moment_within_spheres_of_topmost_atoms_μB": [{"Ni": 0.28}, {"Ni": 0.55}], "their_moment_within_spheres_in_the_crystal_μB": [{"Ni": 0.4}, {"Ni": 0.4}]}, "ground_state": {"method": "r²SCAN", "program": "our DFT code", "energy_above_hull_meV_per_atom": 7, "magnetic_order_without_4f_moments": "ferromagnetic"}, "notes_on_the_results": {"notes": ["The remaining notes are on the crystal's structure and ground state.", "DFT often gives a metal weak moments, outside its 4f shells, that the real one lacks, so this one's may not be real. In the real crystal, ordered 4f spins can induce such weak moments, and set their order."]}, "run_times": {"this_property": ["The learned potential PET-OMat, first guess at the structure, which DFT may not use (6 atoms): 6 s on 4 vCPUs (Intel Xeon).", "The learned potential PET-OMat, screening and relaxations of candidate slabs, 3 runs (at most 96 atoms): from 26 s (1 face) to 2.6 min (7 faces) on 16 vCPUs, summing to 3.8 min.", "Our DFT code, r²SCAN relaxation in a fixed cell, 5 runs (spin-polarised, cell with vacuum): from 63 s (18 atoms, 64 k-points, 4 steps) to 4.2 min (30 atoms, 48 k-points, 4 steps) on 16 vCPUs (Intel Xeon), summing to 14 min.", "Our DFT code, r²SCAN single point, 7 runs (spin-polarised): from 54 s (18 atoms, 144 k-points, cell with vacuum) to 5.0 min (30 atoms, 96 k-points, cell with vacuum) on 16 vCPUs (Intel Xeon), summing to 21 min.", "Our DFT code, r²SCAN single point, 2 runs (6 atoms, spin-polarised): 86 s (2,448 k-points) and 97 s (2,736 k-points) on 4 vCPUs (AMD EPYC).", "Together these used 11 vCPU-hours.", "These runs were for 5 cuts of its faces together."]}}